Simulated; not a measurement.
{"formula": "RbNa2AcBr6", "space_group": "R3", "property": "spin–orbit splittings at the band edges", "method": {"name": "r²SCAN with spin–orbit coupling", "program": "dft", "known_error": "In our tests on 11 semiconductors with no atom heavier than tellurium, r²SCAN's split-off energies were typically 5% under the measured ones (in Carrier and Wei, arXiv:cond-mat/0403409), while its gaps are usually too narrow, and its spin splittings have had only one test against measurement (Sakano et al., arXiv:1205.3005)."}, "notes": ["The bands, and so the gap, were made self-consistent with spin–orbit coupling, with no atom moved.", "The remaining notes are on the crystal's structure and ground state.", "The gap of a halide in r²SCAN+rVV10 is typically 25 to 35% too narrow, by our tests.", "With spin–orbit coupling a gap in r²SCAN+rVV10 is usually too narrow, so it needn't be nearer the real one than the gap without."], "values": {"r²SCAN_gap_without_the_coupling_eV": 5.08, "r²SCAN_gap_with_the_coupling_eV": 4.96, "valence_top_at": "Γ", "conduction_bottom_at": "Γ", "valence_spin_splitting_meV": 1, "valence_spin_splitting_coefficient_α_eV_Å": "under 0.05", "conduction_spin_splitting_meV": 0, "conduction_spin_splitting_coefficient_α_eV_Å": 0.1}, "structure": {"cell": {"a": 7.711, "c": 20.289}, "sites": [["Rb", "3a", 0, 0, 0], ["Na", "3a", 0, 0, 0.2118], ["Na", "3a", 0, 0, 0.7221], ["Ac", "3a", 0, 0, 0.5224], ["Br", "9b", 0.0305, 0.3421, 0.7932], ["Br", "9b", 0.0891, 0.7437, 0.2912]], "relaxed_in": "r²SCAN+rVV10", "starting_structure": "a calculated one from the Alexandria database"}, "ground_state": {"method": "r²SCAN+rVV10", "program": "dft", "energy_above_hull_meV_per_atom": 74, "magnetic_order": "none"}, "notes_on_the_results": {"notes": ["Without the coupling, neither edge is a threefold level that lies clear of the other bands, so no split-off energy is given.", "Spins at the valence edge: the band's two branches lie 1.0 meV apart. The edge lies 0.019 Å⁻¹ from Γ, where time reversal makes them meet, and under 1 meV higher than the band there. Near Γ they have no splitting that is linear in k, or one with a coefficient under 0.05 eV Å. The fit gives about 0.026, which is too small to be resolved here.", "Spins at the conduction edge: the band's two branches lie within 1 meV of each other. Near Γ they part by 2αk, with a linear coefficient α of 0.10 eV Å across [0 0 1] and next to nothing along it. The spins circle round the point at right angles to k, in Rashba's pattern. Their component along any one axis makes up at most 50% of their squared length, with each direction of k weighted by its splitting squared. Rashba's pattern makes up 99% of the spins' squared length, with the same weights."]}, "run_times": {"this_property": ["r²SCAN single point, 2 runs (10 atoms): 9 s (3×3×3 k-mesh) and 19 s (5×5×5 k-mesh) on 4 vCPUs (AMD EPYC).", "r²SCAN single point with band energies, 2 runs (10 atoms, 3×3×3 k-mesh): 22 s (bands at 35 k-points) and 30 s (bands at 53 k-points) on 4 vCPUs (AMD EPYC).", "r²SCAN+SOC single point with band energies (10 atoms, 3×3×3 k-mesh, with a search for the band edges over many further k-points): 2.5 min on 16 vCPUs (Intel Xeon).", "Together these used 45 vCPU-minutes."]}}